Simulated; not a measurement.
{"material": "amorphous SiO₂/largely crystalline HfO₂ with an oxide layer of 50% Sr and 50% Zr", "family": "dipole layers between amorphous silica and largely crystalline hafnia", "design": {"dopant": "Zr", "codopant": "Sr", "share": 50}, "added_cations_1e14_per_cm2": {"Sr": 3.63, "Zr": 3.63}, "method": "Learned potentials made this structure. NEP89 quenched the two films, and PET-MAD relaxed them, and then, with every mass set to 25 u, melted the middle of the stack at 5000 K, held it at 3200 K for 4.5 ps, cooled it to 1400 K in 9 ps and then to 100 K, and relaxed it. r²SCAN at 500 eV (PAW, Γ point, dipole correction) then relaxed it for up to 12 steps, towards 0.12 eV/Å. Atoms tagged 0 stayed where the potentials put them, and those tagged 2 moved as one body. The undoped stacks' and crystalline oxides' values were calculated beforehand in the DFT code, with the same PAW files. A threshold shift is the vacuum step of a blank, which is the same stack with a layer of HfO₂, less this stack's.", "check_against_measurements": "This method missed its check: for six elements, differences between mean shifts were 0.32 V off, where 0.25 was allowed and predicting no change gives 0.44. That supports a large change's direction, and not its size. The other quantities are unchecked. Measured with Sr alone, in other stacks: the most negative of five caps of unknown dose (Kirsch et al., Applied Physics Letters, 2008), whose shifts were 0.25 to 0.6 V in size (Sivasubramani et al., VLSI Symposium 2007). No measured shift was compared for Zr.", "limits": "There is no silicon channel, gate metal or fixed charge, and the layer was put at the interface by hand. The potentials have no explicit long-range electrostatics. PET-MAD's energies favour large dipoles more than r²SCAN's do, so it probably exaggerates differences between layers. The slab's free faces can set its gap. The melt's height is fixed by an assumed volume for each oxide, which the added thickness mostly repeats.", "note": "This is one small glass. Its step scatters from glass to glass by 0.6 to 1.2 V, depending on the layer, so only the mean of many is a prediction. A state's shares are as the DFT code divides it among the atoms, and another division would give other shares.", "zero_of_the_shifts": "The blank only adds HfO₂ to HfO₂, which should shift nothing, yet its vacuum step lies 0.26 ± 0.05 V from that of the stack with no layer, for an unknown cause. So the zero of these shifts is unsure by about that much, and those from the blank were mostly more negative than the measured ones.", "threshold_shift_of_all_cells_V": {"mean": -0.602, "standard_error": 0.078, "cells": 128, "mean_from_the_stack_with_no_layer": -0.338}, "r2SCAN": {"vacuum_step_hafnia_less_silica_eV": -0.123, "slab_gap_eV": 4.056, "highest_filled_state_shares": {"Si": 0.0, "O": 0.96, "Hf": 0.04, "Sr": 0.0, "Zr": 0.0}, "lowest_empty_state_shares": {"Si": 0.17, "O": 0.68, "Hf": 0.02, "Sr": 0.07, "Zr": 0.06}, "threshold_shift_V": -1.73, "largest_force_left_eV_per_angstrom": 0.09, "dopants": {"Sr": {"effective_coordination_number": 5.56, "oxygen_bond_angstrom": 2.57, "share_of_its_oxygens_on_Si": 0.57, "share_of_its_oxygens_on_Hf": 0.43}, "Zr": {"effective_coordination_number": 5.41, "oxygen_bond_angstrom": 2.073, "share_of_its_oxygens_on_Si": 0.37, "share_of_its_oxygens_on_Hf": 0.58}}, "Si_O_Si_bridges": 43, "oxygens_on_one_Si": 10, "O_O_bonds": 0}, "structure_from_the_learned_potentials": {"cell_angstrom": [10.5, 10.5, 29.0], "elements": "Si Si Si O O O O O Si O O O O O O O O O Si O Si O O O Si O O O O O Si O Si O O Si Si O Si Si Si O O O Si O O O Si O O Si O Si Si O O O O O O O O Si O O O Si Si O Si Si Hf O O Hf Hf O Hf O O O O O O Hf O Hf O Hf Hf O O Hf Hf O O O O Hf O O Hf O O O O Hf Hf Hf O Hf O O O O O Hf O O O O O Hf O Hf Hf O Hf O O O Hf O Hf O O O O O Hf O O O Sr O Sr O O O Zr O O Zr O O Zr Sr O O O Zr Sr O", "tags": "10100011001001011011010010101011010110001111011001101101000110010101100012212221222112122222121212221112112111221111212111212122111122222121112111111111111111111111", "positions_angstrom": [[5.692, 9.415, 10.712], [5.356, 6.507, 5.832], [5.553, 1.557, 9.138], [4.18, 5.397, 5.671], [1.628, 4.806, 5.599], [1.114, 8.47, 7.766], [4.782, 2.379, 10.303], [2.818, 8.885, 13.535], [8.049, 5.33, 6.044], [6.78, 2.412, 8.496], [9.079, 0.393, 12.444], [6.089, 2.103, 5.98], [2.906, 4.525, 7.895], [2.759, 3.054, 11.953], [0.042, 10.028, 5.967], [10.191, 5.547, 11.893], [4.121, 6.702, 14.187], [6.75, 5.894, 5.238], [2.733, 5.605, 9.095], [9.44, 3.135, 11.986], [1.043, 8.726, 6.174], [5.432, 8.049, 9.803], [2.514, 9.02, 5.614], [9.442, 9.755, 8.3], [0.915, 1.031, 9.375], [4.476, 9.098, 7.518], [4.31, 9.729, 11.53], [7.927, 3.803, 6.552], [0.989, 9.92, 9.7], [8.487, 1.21, 6.749], [9.022, 4.569, 11.31], [2.242, 1.992, 9.642], [0.017, 8.71, 8.924], [0.845, 1.35, 12.73], [3.513, 2.834, 5.958], [3.28, 2.971, 10.438], [9.955, 1.611, 11.882], [0.571, 7.324, 5.513], [4.574, 1.642, 6.331], [4.758, 7.742, 8.352], [2.226, 2.11, 13.15], [10.228, 1.56, 10.311], [6.05, 0.142, 9.723], [2.022, 3.018, 14.435], [0.358, 5.767, 5.952], [7.75, 3.826, 14.528], [1.389, 7.099, 14.596], [5.62, 6.753, 7.414], [9.351, 6.058, 8.478], [1.4, 5.995, 9.926], [8.959, 4.954, 9.685], [4.083, 9.208, 5.937], [3.545, 4.622, 10.176], [0.914, 6.55, 11.424], [9.804, 0.37, 7.171], [9.645, 7.421, 9.299], [4.896, 7.964, 5.213], [0.142, 5.61, 7.573], [4.504, 1.344, 7.936], [9.697, 1.71, 20.129], [2.366, 6.41, 12.277], [0.369, 1.413, 7.876], [4.37, 0.25, 5.513], [2.705, 7.212, 13.686], [9.456, 5.36, 5.217], [0.461, 8.045, 11.581], [3.315, 7.041, 8.518], [3.973, 9.982, 13.109], [6.894, 3.457, 13.2], [8.207, 6.273, 7.364], [3.06, 4.377, 6.272], [7.349, 2.369, 6.96], [6.523, 5.816, 18.462], [9.923, 5.431, 23.731], [6.426, 8.238, 23.786], [8.152, 8.445, 19.873], [1.177, 9.389, 23.355], [9.925, 0.181, 23.732], [8.174, 4.139, 23.36], [2.796, 1.677, 16.596], [1.175, 7.919, 21.965], [1.173, 5.395, 21.773], [2.924, 5.432, 23.727], [1.241, 10.13, 18.697], [6.922, 1.839, 13.036], [2.925, 1.556, 22.257], [1.076, 2.573, 18.443], [8.177, 9.388, 23.36], [6.422, 2.989, 23.787], [6.424, 1.552, 22.262], [1.174, 4.139, 23.355], [8.172, 2.668, 21.973], [4.962, 1.806, 18.049], [2.926, 6.806, 22.257], [8.113, 3.136, 19.615], [4.683, 0.145, 21.774], [6.667, 9.553, 16.891], [2.926, 8.242, 23.782], [4.68, 5.396, 21.775], [4.675, 4.139, 23.357], [3.088, 4.386, 19.759], [1.098, 5.782, 18.725], [8.329, 8.268, 16.576], [8.176, 7.918, 21.971], [7.818, 4.374, 17.77], [4.862, 7.089, 18.236], [8.174, 5.392, 21.777], [3.202, 5.76, 18.241], [1.09, 8.058, 18.954], [2.924, 0.853, 18.375], [4.677, 7.92, 21.969], [9.923, 1.553, 22.26], [4.131, 9.752, 18.422], [10.02, 7.712, 20.174], [2.367, 7.44, 17.301], [6.455, 4.34, 19.923], [8.174, 0.143, 21.777], [6.511, 0.477, 18.32], [6.424, 5.429, 23.734], [8.798, 9.733, 18.426], [4.882, 4.541, 17.898], [9.613, 4.368, 19.917], [1.173, 0.145, 21.773], [10.021, 0.862, 18.332], [9.928, 8.241, 23.783], [4.743, 8.399, 19.78], [4.678, 9.389, 23.358], [1.173, 2.668, 21.966], [1.001, 4.072, 19.876], [8.36, 9.343, 14.717], [6.429, 9.606, 19.786], [2.413, 4.8, 16.615], [6.426, 6.803, 22.261], [4.675, 2.67, 21.968], [9.924, 6.804, 22.259], [6.425, 0.179, 23.736], [2.926, 0.182, 23.726], [6.438, 1.81, 20.14], [2.923, 2.992, 23.781], [10.389, 8.008, 17.285], [4.797, 3.162, 19.625], [3.212, 1.772, 20.098], [9.925, 2.991, 23.784], [6.426, 7.116, 20.2], [4.941, 5.728, 12.071], [5.38, 3.93, 13.434], [4.364, 3.437, 15.681], [7.469, 4.547, 11.951], [3.311, 0.929, 13.375], [8.06, 7.204, 18.351], [1.126, 2.856, 16.316], [2.901, 7.432, 20.007], [10.29, 4.477, 16.271], [0.761, 6.343, 16.359], [6.877, 6.541, 16.316], [5.3, 9.866, 14.015], [8.317, 5.039, 15.943], [0.136, 9.256, 13.577], [10.392, 1.32, 16.409], [9.316, 6.747, 15.478], [8.088, 1.738, 18.072], [7.293, 10.366, 13.366], [4.743, 8.299, 16.073], [6.848, 9.167, 11.788]]}, "structure_after_r2SCAN": {"cell_angstrom": [10.5, 10.5, 29.0], "elements": "Si Si Si O O O O O Si O O O O O O O O O Si O Si O O O Si O O O O O Si O Si O O Si Si O Si Si Si O O O Si O O O Si O O Si O Si Si O O O O O O O O Si O O O Si Si O Si Si Hf O O Hf Hf O Hf O O O O O O Hf O Hf O Hf Hf O O Hf Hf O O O O Hf O O Hf O O O O Hf Hf Hf O Hf O O O O O Hf O O O O O Hf O Hf Hf O Hf O O O Hf O Hf O O O O O Hf O O O Sr O Sr O O O Zr O O Zr O O Zr Sr O O O Zr Sr O", "tags": "10100011001001011011010010101011010110001111011001101101000110010101100012212221222112122222121212221112112111221111212111212122111122222121112111111111111111111111", "positions_angstrom": [[5.707, 9.473, 10.675], [5.356, 6.507, 5.832], [5.557, 1.562, 9.132], [4.18, 5.397, 5.671], [1.628, 4.806, 5.599], [1.114, 8.47, 7.766], [4.806, 2.366, 10.323], [2.768, 9.131, 13.339], [8.049, 5.33, 6.044], [6.78, 2.412, 8.496], [9.011, 0.538, 12.231], [6.089, 2.103, 5.98], [2.906, 4.525, 7.895], [2.614, 3.173, 11.811], [0.042, 10.028, 5.967], [10.207, 5.702, 11.877], [4.161, 7.025, 14.048], [6.75, 5.894, 5.238], [2.777, 5.597, 9.089], [9.423, 3.274, 11.976], [1.043, 8.726, 6.174], [5.412, 8.07, 9.815], [2.514, 9.02, 5.614], [9.442, 9.755, 8.3], [0.987, 1.103, 9.344], [4.476, 9.098, 7.518], [4.317, 9.924, 11.407], [7.927, 3.803, 6.552], [1.019, 10.008, 9.641], [8.487, 1.21, 6.749], [9.038, 4.705, 11.313], [2.34, 2.043, 9.518], [0.017, 8.71, 8.924], [0.768, 1.496, 12.802], [3.513, 2.834, 5.958], [3.318, 3.021, 10.386], [9.96, 1.763, 11.837], [0.571, 7.324, 5.513], [4.574, 1.642, 6.331], [4.758, 7.742, 8.352], [2.159, 2.314, 13.098], [10.388, 1.761, 10.307], [6.117, 0.144, 9.646], [1.999, 3.333, 14.299], [0.358, 5.767, 5.952], [7.624, 4.22, 14.54], [1.388, 7.358, 14.43], [5.62, 6.753, 7.414], [9.351, 6.058, 8.478], [1.412, 5.902, 9.888], [8.972, 4.979, 9.682], [4.083, 9.208, 5.937], [3.669, 4.669, 10.136], [0.949, 6.626, 11.299], [9.804, 0.37, 7.171], [9.593, 7.438, 9.233], [4.896, 7.964, 5.213], [0.142, 5.61, 7.573], [4.504, 1.344, 7.936], [9.764, 2.294, 20.012], [2.385, 6.622, 12.165], [0.369, 1.413, 7.876], [4.37, 0.25, 5.513], [2.724, 7.469, 13.554], [9.456, 5.36, 5.217], [0.473, 8.132, 11.205], [3.315, 7.041, 8.518], [3.938, 10.223, 12.969], [6.868, 3.732, 13.19], [8.207, 6.273, 7.364], [3.06, 4.377, 6.272], [7.349, 2.369, 6.96], [6.558, 6.353, 18.37], [9.971, 6.026, 23.608], [6.474, 8.833, 23.663], [8.202, 8.986, 19.756], [1.224, 9.984, 23.232], [9.973, 0.776, 23.609], [8.221, 4.734, 23.237], [2.82, 2.162, 16.49], [1.223, 8.514, 21.842], [1.221, 5.99, 21.65], [2.971, 6.027, 23.604], [1.279, 10.65, 18.56], [6.976, 2.117, 13.072], [2.973, 2.151, 22.134], [1.129, 3.082, 18.33], [8.224, 9.983, 23.237], [6.469, 3.584, 23.664], [6.472, 2.147, 22.139], [1.222, 4.734, 23.232], [8.22, 3.263, 21.85], [4.999, 2.36, 17.915], [2.973, 7.401, 22.134], [8.164, 3.695, 19.51], [4.731, 0.74, 21.651], [6.722, 10.086, 16.757], [2.973, 8.837, 23.659], [4.728, 5.991, 21.652], [4.723, 4.734, 23.234], [3.125, 4.943, 19.65], [1.142, 6.305, 18.579], [8.384, 8.769, 16.5], [8.223, 8.514, 21.848], [7.874, 4.914, 17.683], [4.9, 7.612, 18.14], [8.222, 5.987, 21.654], [3.238, 6.273, 18.104], [1.14, 8.588, 18.822], [2.948, 1.379, 18.275], [4.725, 8.515, 21.846], [9.97, 2.148, 22.136], [4.186, 10.3, 18.315], [10.073, 8.261, 20.041], [2.418, 7.937, 17.135], [6.494, 4.894, 19.824], [8.222, 0.738, 21.654], [6.535, 1.022, 18.202], [6.472, 6.024, 23.611], [8.856, 10.247, 18.293], [4.929, 5.071, 17.786], [9.67, 4.93, 19.802], [1.221, 0.74, 21.65], [10.058, 1.398, 18.226], [9.976, 8.836, 23.66], [4.787, 8.943, 19.664], [4.726, 9.984, 23.234], [1.22, 3.263, 21.842], [1.044, 4.581, 19.774], [8.382, 9.7, 14.586], [6.481, 10.148, 19.655], [2.447, 5.262, 16.495], [6.474, 7.398, 22.138], [4.723, 3.265, 21.844], [9.972, 7.399, 22.135], [6.473, 0.774, 23.612], [2.974, 0.777, 23.602], [6.472, 2.366, 20.014], [2.97, 3.587, 23.658], [10.441, 8.512, 17.155], [4.835, 3.708, 19.51], [3.25, 2.335, 19.978], [9.973, 3.586, 23.661], [6.473, 7.674, 20.078], [5.026, 6.014, 11.967], [5.329, 4.165, 13.299], [4.413, 3.87, 15.626], [7.494, 4.766, 11.94], [3.287, 1.164, 13.263], [8.108, 7.724, 18.249], [1.149, 3.351, 16.197], [2.936, 7.999, 19.874], [10.293, 4.955, 16.154], [0.777, 6.803, 16.28], [6.905, 7.047, 16.217], [5.264, 10.13, 13.882], [8.323, 5.523, 15.843], [0.035, 9.302, 13.303], [10.387, 1.856, 16.319], [9.35, 7.228, 15.369], [8.124, 2.267, 17.98], [7.263, 10.626, 13.278], [4.799, 8.724, 15.968], [6.826, 9.243, 11.786]]}, "run_times": ["melt and quench of 2 cells with the learned potential PET-MAD, 64 runs (164 atoms): 3,184 to 4,962 s each on 4 vCPUs (AMD EPYC, Intel Xeon).", "r²SCAN relaxation, 128 runs (164 atoms): 120 to 1,260 s each on 16 vCPUs (AMD EPYC, Intel Xeon).", "HSE06 single point, 4 runs (164 atoms): 461 to 1,024 s each on 16 vCPUs (AMD EPYC, Intel Xeon)."]}